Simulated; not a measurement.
{"formula": "Ca3Pt5Zn6", "space_group": "Pmmn", "property": "electric field gradients and quadrupole couplings", "method": {"name": "r²SCAN", "program": "dft", "known_error": "These runs use's own PAW data, which differ from the ground state's."}, "notes": ["The gradients are for atoms at rest. Vzz is the tensor's principal value of largest size. A coupling is the size of eQVzz/h, for the isotope's tabulated quadrupole moment Q (Stone, IAEA, INDC(NDS)-0833, 2021). A site's number counts its element's sites in the structure's order.", "Spin–orbit coupling is left out, which can move the gradients at and beside Pt. In our tests it moved some heavy elements' by next to nothing, and Bi's in Bi₂Se₃ by over half."], "caution": "Some of these results are doubtful; see the notes after them.", "values": {"sites": {"Ca1": {"Vzz_1e21_V_per_m2": -1.23, "asymmetry": 0.47, "isotope": "43Ca", "quadrupole_coupling_size_MHz": 1.21, "highest_NQR_line_MHz": 0.254}, "Ca2": {"Vzz_1e21_V_per_m2": 1.89, "asymmetry": 0.4, "isotope": "43Ca", "quadrupole_coupling_size_MHz": 1.87, "highest_NQR_line_MHz": 0.394}, "Pt1": {"Vzz_1e21_V_per_m2": -13.9, "asymmetry": 0.85, "Vzz_axis": "along c"}, "Pt2": {"Vzz_1e21_V_per_m2": 16.7, "asymmetry": 0.59, "Vzz_axis": "at 76° to its shortest bond (to Zn)"}, "Pt3": {"Vzz_1e21_V_per_m2": -11.6, "asymmetry": 0.1, "Vzz_axis": "towards a neighbouring Zn"}, "Zn1": {"Vzz_1e21_V_per_m2": 8.34, "asymmetry": 0.45, "isotope": "67Zn", "quadrupole_coupling_size_MHz": 24.6, "highest_NQR_line_MHz": 7.12}, "Zn2": {"Vzz_1e21_V_per_m2": 0.87, "asymmetry": 0.1, "isotope": "67Zn", "quadrupole_coupling_size_MHz": 2.57, "highest_NQR_line_MHz": 0.768}, "Zn3": {"Vzz_1e21_V_per_m2": 2.44, "asymmetry": 0.76, "isotope": "67Zn", "quadrupole_coupling_size_MHz": 7.19, "highest_NQR_line_MHz": 1.98}, "Zn4": {"Vzz_1e21_V_per_m2": 1.22, "asymmetry": 0.68, "isotope": "67Zn", "quadrupole_coupling_size_MHz": 3.58, "highest_NQR_line_MHz": 1.0}}}, "structure": {"origin_choice": 2, "cell": {"a": 4.238, "b": 12.685, "c": 9.334}, "sites": [["Ca", "2a", 0.25, 0.25, 0.2422], ["Ca", "4e", 0.25, 0.5548, 0.2501], ["Pt", "2a", 0.25, 0.25, 0.7056], ["Pt", "4e", 0.25, 0.1353, 0.9609], ["Pt", "4e", 0.25, 0.59, 0.6335], ["Zn", "2b", 0.25, 0.75, 0.0676], ["Zn", "2b", 0.25, 0.75, 0.4643], ["Zn", "4e", 0.25, 0.0993, 0.52], ["Zn", "4e", 0.25, 0.5677, 0.9111]], "relaxed_in": "r²SCAN", "starting_structure": "a calculated one from the Alexandria database"}, "ground_state": {"method": "r²SCAN", "program": "dft", "energy_above_hull_meV_per_atom": 27, "magnetic_order": "none"}, "notes_on_the_results": {"notes": ["By Löwdin's projections in the DFT code, Pt1's d orbitals hold 9.32 electrons, and dxy + dx²−y² − (dxz + dyz)/2 − dz² is +0.04, with z along the axis of Vzz; Pt2's d orbitals hold 9.31 electrons, and dxy + dx²−y² − (dxz + dyz)/2 − dz² is −0.04, with z along the axis of Vzz; Pt3's d orbitals hold 9.35 electrons, and dxy + dx²−y² − (dxz + dyz)/2 − dz² is 0.00, with z along the axis of Vzz. These counts move charge from anions to cations, so they compare only between sites with like neighbours, and to about 0.03 electron. A positive imbalance makes Vzz more positive, but uneven p orbitals, which aren't counted, often outweigh it.", "The gradient at Pt1, Pt2 and Pt3 is what is left of large parts that cancel.", "At Ca1, Ca2, Zn1, Zn2, Zn3 and Zn4, a coarser mesh of k-points may change the gradient by up to a quarter, or by 0.04 × 10²¹ V/m² where it is small.", "We haven't compared a gradient at Pt1, Pt2 and Pt3 with measurement, so the known error doesn't cover it.", "Where the asymmetry is near 1, Vzz's sign and axis say little."]}, "run_times": {"this_property": ["r²SCAN single point with electric field gradients (28 atoms, 192 k-points): 2.1 min on 4 vCPUs (Intel Xeon).", "r²SCAN single point with electric field gradients on a coarser k-mesh as a check (28 atoms, 120 k-points): 2.5 min on 4 vCPUs (Intel Xeon).", "r²SCAN single point (28 atoms, 192 k-points): 53 s on 16 vCPUs (Intel Xeon).", "Together these used 33 vCPU-minutes."]}}